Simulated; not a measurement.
{"formula": "RhNbO4", "space_group": "C2/m", "property": "relaxed structure and formation energy", "method": {"name": "r²SCAN", "program": "dft", "known_error": "On oxides and halides in our tests, it missed measured formation enthalpies by 0.07 eV per atom and volumes by 1% on average. Its competing phases and elements may have used any of our builds. Put on one zero, their energies agreed within 0.13 meV per atom in nine of ten, but about one magnetic run in fifty ended in another state."}, "notes": ["A learned potential took the relaxation's first steps, and DFT finished it. No distortion of lower symmetry was looked for, except any that an order of spins or orbitals brings, so the crystal may be unstable against one.", "The hull is built from a list of measured and predicted phases of these elements, in the same method. Most of those were relaxed by a learned potential and then loosely by DFT, which in a few left the potential's cell as it was.", "In our tests the cohesive energies of 22 transition metals missed by 0.4 eV per atom on average, and a compound carries its elements' errors in proportion.", "A label such as O1 counts that element's sites, in the structure's order.", "The formation energy is relative to fcc Rh, bcc Nb and O₂ molecules.", "In our tests on compounds of Rh, Ir, Pd, Pt or Au with oxygen or a halogen, the gap in r²SCAN was typically 30 to 50% narrower than HSE06's, which may itself be too wide."], "structure": {"cell": {"a": 12.48, "b": 3.949, "c": 6.67, "beta": 108.1}, "sites": [["Rh", "4i", 0.2044, 0, 0.3182], ["Nb", "4i", 0.1044, 0, 0.7272], ["O", "4i", 0.0523, 0, 0.3614], ["O", "4i", 0.1454, 0, 0.0076], ["O", "4i", 0.2605, 0, 0.6412], ["O", "4i", 0.3662, 0, 0.3058]], "relaxed_in": "r²SCAN", "before_relaxation": {"source": "a calculated one from the Alexandria database", "space_group": "C2/m", "cell": {"a": 12.681, "b": 3.991, "c": 6.784, "beta": 108.18}, "sites": [["Rh", "4i", 0.2032, 0, 0.3174], ["Nb", "4i", 0.1041, 0, 0.7284], ["O", "4i", 0.0524, 0, 0.3621], ["O", "4i", 0.1437, 0, 0.0088], ["O", "4i", 0.2594, 0, 0.6388], ["O", "4i", 0.3643, 0, 0.3032]]}}, "values": {"formation_energy_eV_per_atom": -2.027, "energy_above_hull_meV_per_atom": 55, "cohesive_energy_eV_per_atom": 5.9, "band_gap_eV": 1.14, "gap_is_direct": true, "least_direct_gap_eV": 1.14, "density_g_per_cm3": 5.52, "volume_Å3_per_atom": 13.02, "magnetic_order": "none", "dimensions_of_bonding": 3, "is_polar": false, "nearest_neighbours_Å": {"Nb–O": 1.78, "Rh–O": 1.97}, "neighbours": {"Rh": "6 O at 1.97 to 2.05 Å [RhO₆ octahedron, angles 80 to 99°]", "Nb": "6 O at 1.78 to 2.32 Å [NbO₆ octahedron, uneven bonds, angles 73 to 107°]", "O1": "2 Nb at 1.86 and 2.32 Å and 1 Rh at 2.01 Å", "O2": "1 Nb at 1.78 Å and 1 Rh at 1.97 Å (Nb–O–Rh 175°)", "O3": "3 Rh (2 at 2.02 and 1 at 2.05 Å) and 1 Nb at 2.19 Å", "O4": "2 Nb at 2.03 Å and 1 Rh at 2.05 Å"}, "shortest_distances_of_other_pairs_Å": {"Rh–Rh": 3.06, "Rh–Nb": 3.18, "Nb–Nb": 3.33}, "lowest_mixture_of_other_formulas": [{"formula": "Nb2O5", "space_group": "C2/c", "share_of_atoms": 0.583, "formation_energy_eV_per_atom": -2.889, "structure_is_from": "the Materials Project"}, {"formula": "Rh2O3", "space_group": "Pbcn", "share_of_atoms": 0.417, "formation_energy_eV_per_atom": -0.894, "structure_is_from": "the Materials Project"}], "energy_above_that_mixture_meV_per_atom": 31}, "notes_on_the_results": {"notes": ["Through its 6 O, Rh shares edges with 2 Rh and 3 Nb, and corners with 2 Rh (Rh–O–Rh 155°) and 2 Nb. Through its 6 O, Nb shares edges with 3 Rh and 1 Nb, and corners with 2 Rh and 2 Nb (Nb–O–Nb 152°).", "The crystal lies 55 meV per atom above another structure of this formula, one from our own calculations in space group P-42_1m. That structure has a formation energy of −2.082 eV per atom and 11.2 Å³ per atom, and is listed with 12 atoms in its primitive cell. On its own mesh of k-points, that structure's gap is 1.5 eV in r²SCAN.", "No lower state came from starting with parallel or opposed spins.", "The band gap is direct, at the zone-boundary point k = (0, 0, 0.5). Here k is in the reciprocal axes of the conventional cell."]}, "run_times": {"relaxation_and_ground_state": ["The learned potential PET-MAD, first guess at the structure, which DFT may not use (12 atoms): 10 s on 4 vCPUs (AMD EPYC).", "r²SCAN single point, 4 runs (12 atoms): from 6 s (36 k-points, light settings) to 14 s (240 k-points) on 4 vCPUs (AMD EPYC), summing to 43 s.", "r²SCAN relaxation (12 atoms, 72 k-points, 8 steps): 16 s on 4 vCPUs (AMD EPYC).", "r²SCAN single point with band energies (12 atoms, 72 k-points, bands at 137 k-points): 7 s on 16 vCPUs (AMD EPYC).", "r²SCAN single point with band energies (12 atoms, 72 k-points, bands at 17 k-points): 9 s on 4 vCPUs (AMD EPYC).", "Together these used 7.1 vCPU-minutes."]}}